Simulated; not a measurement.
{"formula": "Nb4Ni2N", "space_group": "Fd-3m", "property": "dilute substitutional solute", "of": {"solute": "Si"}, "method": {"name": "r²SCAN supercell, relaxed in a fixed cell and corrected for its strain", "program": "dft", "known_error": "In pure non-magnetic metals, plain r²SCAN missed 22 measured heats of solution by 0.13 eV on average and up to 0.5, 32 changes of volume by 0.6 Å³ and up to 3.8, with transition metals' the worst, and 18 bindings with a vacancy by 0.07 eV and up to 0.2, and all three heats at saturation were 0.3 to 0.7 eV too high; no compound was checked."}, "notes": ["One atom of Si took the place of one of Ni or Nb or N in a supercell of 56 atoms that repeats every 8.2 Å, and the atoms were relaxed in the fixed cell. Each of four unlike sites was calculated.", "An element's sites are numbered in the order in which the structure lists them."], "structure": {"origin_choice": 2, "cell": {"a": 11.586}, "sites": [["Nb", "16c", 0, 0, 0], ["Nb", "48f", 0.4423, 0.125, 0.125], ["Ni", "32e", 0.2042, 0.2042, 0.2042], ["N", "16d", 0.5, 0.5, 0.5]], "relaxed_in": "r²SCAN", "starting_structure": "a calculated one from the Materials Cloud three-dimensional crystals database, as copied in the data set Massive Atomic Diversity"}, "values": {"replaces": "Ni", "heat_of_solution_from_its_element_eV": -1.81, "chemical_potential_of_the_replaced_atom_for_that_heat_from_its_element_eV": -0.68, "heat_of_solution_at_saturation_eV": 0.01, "change_of_volume_Å3_per_solute_atom": 0.7}, "ground_state": {"method": "r²SCAN", "program": "dft", "energy_above_hull_meV_per_atom": 0, "magnetic_order": "none"}, "notes_on_the_results": {"notes": ["Its heat of solution on Ni is −1.81 eV, counted from Si (space group Fd-3m), so dissolving it gives off heat. That is for the growth of the host that favours the solute most, with a chemical potential, counted from the element at 0 K, of −0.68 eV for Ni, in equilibrium with elemental Nb and solid Nb₂N from the Materials Project. The heat would be −1.26 eV on Nb1, 1.58 eV on Nb2 and 2.10 eV on N, in the growth that favours each. So those differences needn't be site preferences. The Si prefers the site of Ni to that of Nb1 by 1.01 eV where the host is grown poorest in Ni, the site of Ni to that of Nb1 by 0.10 eV where it is poorest in Nb, and the site of Ni to that of Nb1 by 0.84 eV where it is poorest in N. At saturation the heat on Ni is 0.01 eV, with chemical potentials, counted from the elements at 0 K, of −1.59 eV for Si and −0.45 eV for Ni, in equilibrium with solid Nb₂N from the Materials Project, solid NbNiSi from the Materials Project and solid Nb₅Si₃ from the Materials Project. With little or no cost even then, it may dissolve far beyond the dilute limit, or form a compound that isn't listed.", "With the Si on Ni, relaxing moves the nearest atoms: 6 Nb by 0.05 Å outwards on average; 3 Ni by 0.03 Å inwards. The Si ends 0.16 Å off the site, and as nearest neighbours has 9 Nb at 2.61 to 2.95 Å and 3 Ni at 2.70 Å. By the cell's stress and the host's bulk modulus, each atom of Si would swell the crystal by 0.7 Å³, or 5% of a mean atom's volume. This state has no moments, and no run started with one on the solute.", "On Nb1 the Si would change the volume by −6.8 Å³, and has 6 Ni at 2.35 Å. On Nb2 it would change the volume by −3.5 Å³, and has 2 N at 1.97 to 2.56 Å and 2 Ni at 2.55 Å. On N it would change the volume by +15.5 Å³, and has 6 Nb at 2.36 Å.", "No site between the atoms was calculated. Each cell was relaxed again after the Si had been pushed 0.3 Å off its place, so that no symmetry could hold it. That lowered the cell's energy by 0.03 eV for the lone Si on Nb2, and the results above are for that form. A lower form may still have been missed. Zero-point motion and the entropy of vibrations are left out."]}, "run_times": {"this_property": ["Choice of a supercell: 2 s on 16 vCPUs (Intel Xeon).", "r²SCAN single point, 13 runs: from 40 s (56 atoms, 25 k-points, spin-polarised) to 4.3 min (56 atoms, 196 k-points) on 16 vCPUs, summing to 28 min.", "r²SCAN relaxation in a fixed cell, 13 runs (56 atoms, 25 k-points): from 26 s (4 steps) to 2.2 min (6 steps) on 16 vCPUs, summing to 13 min.", "Together these used 11 vCPU-hours.", "Its runs, timed or not, include those on the perfect crystal, but not any shared ones behind its elements' energies and its competing phases."]}}